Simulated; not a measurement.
{"formula": "TiSn2O4", "space_group": "P4_2/mbc", "property": "point defect", "of": {"defect": "interstitial H"}, "method": {"name": "HSE06 supercell at one k-point, with the atoms held where r²SCAN left them after a search in PBEsol, and corrected for its size", "program": "VASP 6.6.1, with our DFT code for the band gap and the permittivities, and pydefect 0.10.1 for the correction", "known_error": "This sort of defect wasn't checked systematically, but donors' levels deeper than 0.1 eV were 0.3 eV from measured ones on average, and anion vacancies' 0.5 eV."}, "notes": ["Charges from +1 to −1 were calculated, in a supercell of 56 atoms whose images lie 10.4 Å apart. There, at one mean-value k-point, away from Γ, VASP relaxed 13 defect structures with PBEsol, and then, with r²SCAN, the best at each charge that the defect held. A relaxation stops, often at its first step in the second functional, once it is predicted to gain under 4 meV more in the first or 8 meV in the second, and that gain is counted. One that runs out of steps may have up to 50 meV left. The size correction (after Kumagai and Oba) uses a static permittivity of 22 to over 200 by axis.", "VASP then ran HSE06 on three of the defect's structures and on the perfect cell, with the atoms held. Those are the states that were stable in r²SCAN or might become so, and the hybrid hasn't tested any other charge. The valence-band top is the perfect cell's highest level, moved by r²SCAN's step from its k-point to the true top, and the gap of 2.0 eV is HSE06's by our DFT code. These values leave out spin–orbit coupling, which hardly changes the ground state's gap.", "Only its likeliest places were calculated, so a lower one may have been missed. Only the nearest neighbours are listed, so longer bonds may be left out.", "The remaining notes are on the crystal's structure and ground state.", "The gap in r²SCAN is typically 20 to 30% too narrow, by our tests."], "caution": "Some of these results are doubtful; see the notes after them.", "values": {"host_band_gap_eV": 1.96, "stable_charges": null, "transition_levels": [{"charges": "+1/0", "above_valence_band_eV": null, "below_conduction_band_eV": null}]}, "structure": {"cell": {"a": 8.535, "c": 5.922}, "sites": [["Ti", "4d", 0, 0.5, 0.25], ["Sn", "8h", 0.148, 0.1633, 0], ["O", "8g", 0.3366, 0.8366, 0.25], ["O", "8h", 0.0979, 0.6191, 0]], "relaxed_in": "r²SCAN", "starting_structure": "a calculated one from the Materials Project"}, "ground_state": {"method": "r²SCAN", "program": "our DFT code", "energy_above_hull_meV_per_atom": 23, "magnetic_order": "none"}, "notes_on_the_results": {"notes": ["The study in r²SCAN has these doubts. An electron traps itself beside it by 0.35 eV, and in the perfect crystal by 0.31 eV, so the defect hardly binds it, and the energy and levels at a charge of 0 aren't counted. The hybrid ran only on its structures, so a level beside a charge of 0 isn't settled here either.", "As the Fermi level rises through the gap, the defect's charge seems to go from +1 to 0. (+1/0) isn't settled, and came out 1.48 eV above the valence-band top and 0.48 eV below the conduction-band bottom. No negative state was found to be stable in the gap (though the crossing (0/−1) lies only 0.20 eV inside the conduction band).", "Counting from the valence-band top, the study from r²SCAN's energies, in the same gap, has (+1/0) at 1.61 eV; (0/−1) unsettled at 1.73 eV. That study's energy at a charge of 0 isn't plain r²SCAN's, whose self-interaction tends to spread a carrier. The trapped electron's energy is taken from its orbital, as calculated in the same structure without that carrier. Not all of that study's levels are settled.", "At a charge of +1, it has 1 O at 0.98 Å. At a charge of 0, with one unpaired electron and 90% of the atoms' spin on two Ti, it has 1 O at 0.98 Å.", "With self-interaction taken out, the study in r²SCAN traps an electron 0.35 eV from the conduction-band bottom, at a charge of 0. Methods can differ by half an eV or more on such a carrier, even on one structure."]}, "run_times": {"this_property": ["Our DFT code, r²SCAN single point (28 atoms, 24 k-points): 16 s on 4 vCPUs (Intel Xeon 6975P-C).", "Our DFT code, HSE06 single point with band energies (28 atoms, 54 k-points, bands at 1 k-point): 4.2 min on 16 vCPUs (AMD EPYC).", "Our DFT code, r²SCAN single point with band energies (28 atoms, 54 k-points, bands at 4 k-points): 20 s on 4 vCPUs (AMD EPYC).", "Our DFT code, r²SCAN DFPT Γ-point phonons, permittivity and Born charges with their ground state (28 atoms, 54 k-points, further k-points of its own for the field's response): 3.7 min on 16 vCPUs (AMD EPYC).", "Our DFT code, r²SCAN DFPT Γ-point phonons with their ground state (28 atoms, 192 k-points): 12 min on 16 vCPUs (Intel Xeon).", "pydefect, finite-size charge corrections, 21 runs: 2 to 3 s each on 4 vCPUs, summing to 51 s.", "Its runs, timed or not, include those on the perfect crystal, and the semilocal search for the defect's structures."]}}